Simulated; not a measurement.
{"formula": "Fe2ZnGa", "space_group": "P4/mmm", "property": "magnetic ground state among collinear orders", "method": {"name": "r²SCAN", "program": "dft", "known_error": "On metals of V to Ni other than oxides and halides in our tests, it told rightly whether a magnet has a net moment or is an antiferromagnet in 82 of 96, made strong magnets' net moments 14% too large on average, and gave moments to 13 of 22 that have no magnetic order. Its competing phases and elements may have used any of our builds. Put on one zero, their energies agreed within 0.13 meV per atom in nine of ten, but about one magnetic run in fifty ended in another state."}, "notes": ["The moments are spins alone, and a site's is that within a sphere whose radius is about 0.4 of its atom's shortest bond.", "r²SCAN puts the magnetic metals Cr, Fe and Co too low in energy beside many of their compounds, so one that has been made can seem unstable, most of all where that element is among its competing phases.", "Plain r²SCAN's moments in the antiferromagnetic metals that we tested were about right where the measured ones are large, but 1 to 2 μB too high where those are about 2 μB or less. Plain r²SCAN also gives moments, small or large, to many metals that have no magnetic order."], "caution": "Some of these results are doubtful; see the notes after them.", "values": {"magnetic_order": "antiferromagnetic", "kind_of_order_is_decided_in_this_method": true, "net_moment_μB_per_formula_unit": 0.0, "site_moments_μB": {"Fe": [2.77, -2.77]}, "list_of_orders": [{"order": "the ground state's order (spins opposed in none of the Fe–Fe pairs at 2.58 Å, none at 3.64 Å and all at 3.87 Å)", "energy_meV_per_magnetic_atom": -33}, {"order": "spins opposed in none of the Fe–Fe pairs at 2.58 Å, none at 3.64 Å and half at 3.87 Å", "energy_meV_per_magnetic_atom": -25}, {"order": "parallel spins", "energy_meV_per_magnetic_atom": 0}, {"order": "spins opposed in half of the Fe–Fe pairs at 2.58 Å, half at 3.64 Å and none at 3.87 Å", "energy_meV_per_magnetic_atom": 175}, {"order": "spins opposed in all of the Fe–Fe pairs at 2.58 Å, none at 3.64 Å and none at 3.87 Å", "energy_meV_per_magnetic_atom": 293}]}, "structure": {"cell": {"a": 3.666, "c": 3.802}, "sites": [["Fe", "2e", 0, 0.5, 0.5], ["Zn", "1a", 0, 0, 0], ["Ga", "1c", 0.5, 0.5, 0]], "relaxed_in": "r²SCAN", "starting_structure": "a guess, made by putting other elements into a known structure and scaling its cell"}, "ground_state": {"method": "r²SCAN", "program": "dft", "energy_above_hull_meV_per_atom": 22}, "notes_on_the_results": {"notes": ["By their coarse meshes of k-points, the list's energies can be several meV off.", "Spins are parallel out to 3.67 Å, and opposed in all of the Fe–Fe pairs at 3.80 Å and in all at 4.60 Å. The spins form alternating (001) layers, 3.8 Å apart.", "This is the lowest state found from 16 collinear starts. The list's distances and energies, per Fe, are from rougher runs with fewer k-points, on the structure relaxed from parallel spins. With the two compared states relaxed and with the full k-points, this state lies 38 meV per Fe below parallel spins. The list leaves out further states, from +182 up."]}}